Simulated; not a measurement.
{"formula": "TmBi2O4I", "space_group": "P4/mmm", "property": "Bader charges", "method": {"name": "r²SCAN, with Bader's analysis of the density", "program": "our DFT code", "known_error": "In our tests on ten compounds of lanthanides with 4f in the core, our DFT code's charge on the lanthanide was 0.03 to 0.08 e higher than VASP's, and no other element's differed by more."}, "notes": ["A Bader charge is not an oxidation state: in a salt it's usually smaller, and in an alloy it also counts how the atoms share the space.", "Our own script averages the atoms' charges, and gives any maximum of the density on a bond between two like atoms of a non-metal or metalloid to those atoms.", "The values leave out spin–orbit coupling.", "The remaining notes are on the crystal's structure and ground state.", "Tm is calculated as trivalent, with its 4f electrons held in the core, so their moment and levels are left out. Its PAW file is pslibrary's, regenerated with an added f projector that was set by agreement with VASP.", "The gap in r²SCAN is typically 20 to 30% too narrow, by our tests.", "With spin–orbit coupling a gap in r²SCAN is usually too narrow, so it needn't be nearer the real one than the gap without.", "The ground state's values with spin–orbit coupling are our DFT code's without it, plus the changes that VASP finds in r²SCAN, since our DFT code can't add it with our PAW files that hold 4f electrons in the core."], "caution": "The crystal's structure or ground state is in some doubt; see the notes after the results.", "values": {"mean_charges_e": {"Tm": 2.27, "Bi": 1.83, "O": -1.32, "I": -0.65}, "mean_basin_volumes_Å3": {"Tm": 12.1, "Bi": 20.3, "O": 13.2, "I": 39.7}}, "structure": {"cell": {"a": 3.879, "c": 9.663}, "sites": [["Tm", "1a", 0, 0, 0], ["Bi", "2h", 0.5, 0.5, 0.2527], ["O", "4i", 0, 0.5, 0.1383], ["I", "1b", 0, 0, 0.5]], "relaxed_in": "r²SCAN", "starting_structure": "a measured one from the Crystallography Open Database"}, "ground_state": {"method": "r²SCAN", "program": "our DFT code", "energy_above_hull_meV_per_atom": 0, "magnetic_order_without_4f_moments": "none"}, "notes_on_the_results": {"notes": ["The remaining notes are on the crystal's structure and ground state.", "The ground state's band edges weren't searched for again with spin–orbit coupling, so its gap with that may be too wide."]}, "run_times": {"this_property": ["Our DFT code, r²SCAN single point with Bader charges (8 atoms, 256 k-points): 12 s on 4 vCPUs (AMD EPYC)."]}}